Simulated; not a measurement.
{"step": "Co(acac)* → Co(CH3C(O)CHC(CH2)O)* + H*", "abbreviations": {"acac": "acetylacetonate, C5H7O2"}, "face": "CoSi₂(111)", "about": "Part of a network of reactions for the thermal atomic layer deposition of CoSi2 on itself. The slab was cut from the crystal at rev-vdW-DF2's lattice (a = 5.349 Å), and is 10.7 Å thick, with its lowest 50% of atoms held and Si outermost. In rev-vdW-DF2 it had the lowest surface energy of 18 endings of 9 low-index faces that aren't polar, each in its smallest cell, at chemical potentials midway between those of the film's equilibria with its two neighbouring solids. In rev-vdW-DF2's tests of this slab with Cl, CO and an adatom, a finer k-mesh than the energies' moved an energy of adsorption by up to 0.02 eV (1.6%), a wider cell (where the site was the same) by 0.01 eV (1.2%), and more held layers by 0.09 eV (7.5%), where the percentages are of those energies' mean size.", "method": "Plane-wave PAW DFT in our DFT code. rev-vdW-DF2 made the structures and vibrations, from starts that learned potentials proposed, and r²SCAN+rVV10, optB88-vdW and RPBE are single points on those structures. optB88-vdW is close kin to rev-vdW-DF2, so their agreement shows little, and RPBE has no dispersion, so it binds large fragments too weakly. A star marks what is adsorbed. Each fragment is alone in its cell on a clean face, where a film that grows is crowded and rough. Energies are electronic, with no zero-point energy unless they say so. The slab is Co36Si72, with its lowest 54 atoms held, in a cell of 1.12 nm² by 30 Å, with a dipole correction. Its k-mesh is 2×2 shifted for structures and 3×3 shifted for energies, which are extrapolated from a Gaussian smearing of 0.2 eV. Each energy had a search for lower electronic states. rev-vdW-DF2's also tested for a magnet, and the other methods have spin only where it found one. Wavenumbers are with the slab held still, so by the reduced mass the stretch of a bond to one of its atoms is too low, by up to about half where that atom is much the lighter. Reactants and products are each at their lowest found, and apart, from runs that aren't among those timed here. Atoms count as bonded within 1.22 times the sum of their covalent radii plus 0.1 Å, and hollows of different stacking aren't told apart.", "search": "The learned potential PET-MAD began 18 scans and 40 guesses with the bonds half made, and refined the lowest, which it also tried at 24 other places. Another learned potential climbed from 32 copies of the lowest tops. DFT tried 3 of the lowest paths, and a lower one may exist. Moves between sites and conformers are taken to be faster than the step. One calculator jumped between all these structures, which is the likely cause of any warning on its trajectory's energy.", "known_errors": ["Against 15 barriers of small molecules on Ru, Rh, Ir and NiAl, derived from measurements (three are those of functionals that match molecular beams, one of them RPBE), the mean absolute error was 0.41 eV (46% of the mean size) in rev-vdW-DF2, 0.50 (55%) in r²SCAN+rVV10, 0.35 (39%) in optB88-vdW and 0.16 (18%) in RPBE. On average rev-vdW-DF2 put the 7 from the gas 0.56 eV (77%) too low, the 5 splittings on the surface 0.29 eV (31%) too low and the 3 recombinations 0.28 eV (22%) too high. In rev-vdW-DF2, 29 differences between them of over 0.2 eV (0.87 on average) were 58% off, and 86% had the right sign. So rev-vdW-DF2 missed our pass mark (0.2 eV and 25%, with differences under 50% off and 85% right in sign). RPBE met it. Trends between faces are barely tested. No measured case had a halogen, a precursor or a large ligand, or was on Mo or a silicide.", "In all 26 whole reactions that were checked against tabulated enthalpies (of metal halides, carbonyls and RuO₄), all four methods put the way from the gaseous precursor to the film too far uphill, by a mean 1.6 to 1.9 eV a molecule (47% to 57% of the mean size). Their spread doesn't show this error, and how it's shared among the steps is unknown.", "A random 162 steps were searched again on PET-MAD alone, about three times as hard and from another seed. In rev-vdW-DF2 its top was over 0.1 eV lower (about 14% of a typical barrier) in 24, and that much higher in 11. Only 10 of the lower ones were converged saddles that lead to the products, and those were at most 0.5 eV lower.", "As a test of the program alone, VASP made r²SCAN+rVV10 single points on the same structures for 1099 steps of smaller fragments without spin. Its barriers differed from our DFT code's by a mean 0.004 eV (0.6% of their mean size), and by at most 0.03."], "outcome": "The top is a saddle that was converged on DFT's forces, with a negative curvature along its mode. DFT relaxations from its two sides gave the structures before and after it. Those could stop at 0.05 eV/Å, so either may be a shelf and no true minimum.", "top_above_the_reactants_eV": {"rev-vdW-DF2": 1.09, "r²SCAN+rVV10": 1.05, "optB88-vdW": 1.09, "RPBE": 1.28, "range": "0.23 eV, 20% of their mean size (0.04 eV without RPBE)"}, "reaction_energy_eV": {"rev-vdW-DF2": -0.14, "r²SCAN+rVV10": -0.54, "optB88-vdW": -0.14, "RPBE": -0.09, "range": "0.45 eV, 198% of their mean size (0.40 eV without RPBE)", "signs": "agree"}, "rates": {"about": "By transition-state theory, at kT/h over the highest in free energy of the top and the two sides, with no tunnelling, diffusion or count of equivalent paths. Where two fragments meet, a constant is per site, and is to be multiplied by both coverages. The adsorbate's atoms vibrate harmonically on a rigid slab, with imaginary modes and those under 50 cm⁻¹ raised to that, which understates the entropy of what is loosely bound.", "°C": [200, 300, 400], "forward": {"rev-vdW-DF2_zero_point_change_to_the_top_eV": -0.18, "rev-vdW-DF2_prefactor_over_the_top_at_300_°C_per_s": "2.7e+12", "log10_rate_constant_per_s": {"rev-vdW-DF2": [2.7, 4.5, 5.7], "r²SCAN+rVV10": [3.1, 4.8, 5.9], "optB88-vdW": [2.7, 4.4, 5.7], "RPBE": [0.6, 2.7, 4.2], "range": [2.5, 2.1, 1.7], "range_without_RPBE": [0.4, 0.4, 0.2]}}, "backward": {"rev-vdW-DF2_zero_point_change_to_the_top_eV": -0.06, "rev-vdW-DF2_prefactor_over_the_top_at_300_°C_per_s": "3.2e+12", "log10_rate_constant_per_s": {"rev-vdW-DF2": [0.1, 2.3, 3.8], "r²SCAN+rVV10": [-3.8, -0.9, 1.1], "optB88-vdW": [0.0, 2.2, 3.8], "RPBE": [-1.5, 1.0, 2.8], "range": [3.9, 3.2, 2.7], "range_without_RPBE": [3.9, 3.2, 2.7]}}}, "in_rev-vdW-DF2": {"apart": {"Co(acac)*": "Co to 3 Co and 4 Si; C to 1 Si; O to 1 Si", "Co(CH3C(O)CHC(CH2)O)*": "Co to 3 Co and 4 Si; C to 1 Si; O to 1 Co and 1 Si", "H*": "H to 1 Co and 1 Si"}, "along_the_path": {"before": {"eV_against_the_top_on_the_structures_mesh": -0.84, "parting_C2–H4_Å": 1.11, "bonded": "Co to 3 Co and 4 Si; O to 1 Si (×2)"}, "top": {"eV_against_the_top_on_the_structures_mesh": 0.0, "parting_C2–H4_Å": 1.58, "bonded": "Co to 3 Co and 4 Si; H to 1 Co; O to 1 Si (×2)"}, "after": {"eV_against_the_top_on_the_structures_mesh": -0.57, "parting_C2–H4_Å": 2.86, "bonded": "Co to 3 Co and 4 Si; H to 1 Co and 1 Si; O to 1 Si (×2)"}}, "at_the_top": {"bonds_to_the_slab_Å": {"Co1–Si(s)": [2.33, 2.33, 2.33, 2.35], "Co1–Co(s)": [2.56, 2.58, 2.62], "H4–Co(s)": [1.83], "O7–Si(s)": [1.84], "O15–Si(s)": [1.87]}, "own_bonds_Å": {"C2–C6": 1.4, "Co1–O7": 2.01, "C6–O7": 1.37, "C6–C8": 1.43, "C8–C10": 1.37, "C10–C11": 1.49, "Co1–O15": 2.0, "C10–O15": 1.37}, "bader_charge_e": -1.19, "bader_charges_e": {"Co1": 0.17, "C2": -0.07, "C6": 0.51, "O7": -1.26, "C8": -0.01, "C10": 0.52, "C11": 0.03, "O15": -1.25}, "work_function_eV": {"clean": 5.15, "with_it": 4.3}, "d_band_centre_of_the_bonded_atoms_when_clean_eV": -1.26, "largest_move_of_a_slab_atom_Å": 0.16, "wavenumbers_cm-1": "1137i 72 78 120 153 155 194 198 223 237 254 283 303 349 413 433 519 544 556 633 657 803 820 867 900 929 970 1009 1017 1084 1132 1273 1279 1355 1360 1404 1424 1481 1559 2908 2969 3040 3045 3086 3126", "structure_Å": "Co1 0.00 0.00 0.76; C2 3.54 1.20 2.69; H3 3.38 2.28 2.78; H4 3.91 1.49 1.18; H5 4.39 0.79 3.23; C6 2.41 0.40 2.51; O7 1.43 1.00 1.77; C8 2.28 -0.96 2.92; H9 3.08 -1.32 3.58; C10 1.27 -1.87 2.69; C11 1.26 -3.23 3.29; H12 0.34 -3.39 3.87; H13 1.26 -3.99 2.49; H14 2.13 -3.40 3.94; O15 0.18 -1.64 1.90; Si(s) -0.03 -0.02 -1.57; Co(s) 1.85 -1.07 -0.76; Co(s) -0.04 2.12 -0.72; Co(s) -1.83 -1.11 -0.64; Si(s) 0.00 -2.27 0.15; Si(s) -1.95 1.10 0.11; Si(s) 1.87 1.14 -0.01; Co(s) 3.80 2.14 -0.53"}}, "run_times": ["a search for a fragment's poses with the learned potential PET-MAD (123 atoms): 1,990 s on 16 vCPUs (AMD EPYC).", "a search for a step's saddles with the learned potential PET-MAD (123 atoms): 1,635 s on 16 vCPUs (AMD EPYC).", "rev-vdW-DF2 search for a saddle and its ends in our DFT code, with the learned potential PET-MAD choosing the steps (123 atoms): 1,677 s on 16 vCPUs (AMD EPYC).", "rev-vdW-DF2 relaxation of a slab in our DFT code (108 atoms): 32 s on 16 vCPUs (AMD EPYC).", "rev-vdW-DF2 single point on a slab in our DFT code, with a search for lower electronic states, 3 runs (108 to 123 atoms): 27 to 525 s each on 16 vCPUs (AMD EPYC).", "r²SCAN+rVV10 single point on a slab in our DFT code, with a search for lower electronic states, 2 runs (108 to 123 atoms): 159 to 336 s each on 16 vCPUs (AMD EPYC).", "optB88-vdW single point on a slab in our DFT code, with a search for lower electronic states, 2 runs (108 to 123 atoms): 43 to 83 s each on 16 vCPUs (AMD EPYC).", "RPBE single point on a slab in our DFT code, with a search for lower electronic states, 2 runs (108 to 123 atoms): 38 to 178 s each on 16 vCPUs (AMD EPYC, Intel Xeon).", "searches for saddles and their ends with a learned potential, and not DFT (123 atoms): 12 s on one shared H100.", "rev-vdW-DF2 force constants of an adsorbate by finite differences in our DFT code, 3 runs (123 atoms): 845 to 1,132 s each on 16 vCPUs (AMD EPYC)."]}